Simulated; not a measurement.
{"material": "KNbO₃/PbZr₀.₂₅Hf₀.₇₅O₃ on KNbO₃(001)", "family": "junctions of perovskite oxides", "design": {"substrate": "KNbO3", "face": "001", "first": "KNbO3", "second": "PbZr0.25Hf0.75O3"}, "junction": "KNbO₃/PbZr₀.₂₅Hf₀.₇₅O₃ on KNbO₃(001)", "structure": "perovskite", "substrate": "KNbO₃", "face": "(001)", "method": {"program": "dft", "version": "0.2.0 for most permittivities and relaxations of superlattices", "settings": "PAW at 520 eV. Each layer is relaxed in r²SCAN as a strained bulk crystal. Its band edges are those of a dielectric-dependent hybrid, which is PBE0 with its share of exact exchange set once to the inverse of the layer's electronic permittivity in r²SCAN. r²SCAN adds the shifts from a finer k-mesh and from spin–orbit coupling. The potentials at the atoms of an r²SCAN superlattice line up the two layers, whose middles are held while the interfaces relax, and the barriers are the mean of its two interfaces'."}, "check_against_measurements": {"summary": "The barrier for holes was compared with five measured junctions (Schafranek et al., 2011; Treske et al., 2015; Baniecki et al., 2017; Kim et al., 2019; Hoffmann et al., 2026), which are too few for a verdict. Two of the five are photoemission values that their authors think 0.3 and 0.4 eV too small, and two more junctions were left out since laboratories disagree. Its mean error was 0.58 eV in a value, more than the measured values' mean size of 0.34 eV, and 0.43 eV in a change between two junctions, which beats predicting no change (0.73 eV) only through one of the five. Two barriers calculated as 1.1 eV were measured as 0.16 and 0.30 eV, and one calculated as −0.54 eV as 0.15 eV. HSE06, which hadn't been chosen beforehand, did better on the same five, with 0.37 eV in a value and 0.16 eV in a change. The barrier for electrons did worse than predicting no change, with a mean error of 1.2 eV on six junctions, whose values were derived from valence offsets and gaps, or from tunnelling fits that their authors call underestimates (Kim et al., 2017 and 2019; Cho et al., 2021). Alloys and the gaps are unchecked.", "properties": {"barrier for holes": {"bar": "missed, with too few cases, an error in a change of 0.43 eV, against a bar of 0.35 and 0.73 for predicting no change, and an error in a value of 0.58 eV, against a bar of 0.17", "least_change_taken_as_resolved": "0.75 eV"}}, "failed": {"barrier for electrons": "an error in a change of 0.83 eV, against a bar of 0.13 and 0.27 for predicting no change"}}, "warnings": "An alloy is one small ordered cell, the interfaces are undoped, and the atoms don't vibrate. Whether a layer could be grown, or would relax its strain, separate or take another structure, is untested. Each bulk layer keeps a centre of inversion, so a ferroelectric is calculated unpolarised. The superlattice's free planes can polarise. In five junctions with a titanate, barring their moves in the plane changed the r²SCAN line-up by up to 0.05 eV. Relaxed in the DFT code's r²SCAN, eleven alloys' lattice constants lay from 0.1% below to 0.8% above the interpolated ones, so an alloy's strains can be out by that much. Two B cations in equal amounts are in rock-salt order, whose gap may be far from a random alloy's. The layers share an AO plane at one interface and a BO₂ plane at the other, and the barriers are the mean of the two. Those planes leave no charge even where the cations' valences differ, so any electron gas is left out.", "definitions": "The barrier for electrons is the second layer's conduction edge less the first's, and that for holes is the first's valence edge less the second's. Of the four methods, the last is the result, and the only one that the check against measurements speaks of. The substrate only sets the lattice in the plane. Strain is positive under tension, against a lattice that in an alloy is interpolated linearly between calculated ones.", "barriers_from_the_first_layer_into_the_second_eV": {"r²SCAN": {"electrons": 1.15, "holes": -0.563}, "HSE06": {"electrons": 1.085, "holes": -0.832}, "dielectric-dependent hybrid": {"electrons": 1.053, "holes": -0.772}, "that hybrid with spin–orbit coupling": {"electrons": 0.764, "holes": -0.757}}, "calculated_alignment": "staggered (type II)", "layers": [{"material": "KNbO₃", "is_an_ordered_model_of_an_alloy": false, "strains_along_the_cell_vectors_in_the_plane_percent": [0.0, 0.0], "principal_strains_in_the_plane_percent": [0.0, 0.0], "strain_along_the_growth_percent": 0.0, "mean_bonds_A": {"Nb–O": 1.998}, "mean_B_O_B_angles_degrees": {"in the plane": 180.0, "across the plane": 180.0}, "electronic_permittivity_r2scan": 5.73, "share_of_exact_exchange": 0.174, "orbitals_of_the_edges_r2scan": {"valence": {"O 2p": 1.0}, "conduction": {"Nb 4d": 1.0}}, "gap_eV": {"r²SCAN": 1.947, "HSE06": 2.828, "dielectric-dependent hybrid": 2.934, "that hybrid with spin–orbit coupling": 2.889}, "structure_before_relaxing_A": {"symbols": ["O", "O", "O", "O", "O", "O", "O", "O", "O", "O", "O", "O", "Nb", "Nb", "Nb", "Nb", "K", "K", "K", "K"], "cell": [[5.652, 0.0, 0.0], [0.0, 5.652, 0.0], [0.0, 0.0, 7.992]], "positions": [[1.2717, 1.5543, -0.199828], [4.0977, 1.2717, 0.199828], [1.5543, 4.3803, -0.199828], [4.3803, 4.0977, 0.199828], [0.28256, 0.0, 1.998], [2.54344, 2.826, 1.998], [1.2717, 1.5543, 4.195828], [4.0977, 1.2717, 3.796172], [1.5543, 4.3803, 4.195828], [4.3803, 4.0977, 3.796172], [-0.28256, 0.0, 5.994], [3.10856, 2.826, 5.994], [0.0, 0.0, 0.0], [2.826, 2.826, 0.0], [0.0, 0.0, 3.996], [2.826, 2.826, 3.996], [2.826, 0.0, 1.998], [0.0, 2.826, 1.998], [2.826, 0.0, 5.994], [0.0, 2.826, 5.994]]}, "structure_after_relaxing_A": {"symbols": ["O", "O", "O", "O", "O", "O", "O", "O", "O", "O", "O", "O", "Nb", "Nb", "Nb", "Nb", "K", "K", "K", "K"], "cell": [[5.652, 0.0, 0.0], [0.0, 5.652, 0.0], [0.0, 0.0, 7.992261]], "positions": [[1.413109, 1.412932, 7.992041], [4.239109, 1.413068, 0.00022], [1.412891, 4.238932, 7.992041], [4.238891, 4.239068, 0.00022], [-0.000508, -0.000347, 1.998065], [2.826508, 2.825653, 1.998065], [1.413109, 1.412932, 3.99635], [4.239109, 1.413068, 3.99591], [1.412891, 4.238932, 3.99635], [4.238891, 4.239068, 3.99591], [5.652508, 0.000347, 5.994196], [2.825492, 2.826347, 5.994196], [0.0, -0.0, 0.0], [2.826, 2.826, 0.0], [0.0, -0.0, 3.99613], [2.826, 2.826, 3.99613], [2.825328, -0.000307, 1.998065], [0.000672, 2.825693, 1.998065], [2.826672, 0.000307, 5.994196], [-0.000672, 2.826307, 5.994196]]}}, {"material": "PbZr₀.₂₅Hf₀.₇₅O₃", "is_an_ordered_model_of_an_alloy": true, "strains_along_the_cell_vectors_in_the_plane_percent": [-2.92, -2.92], "principal_strains_in_the_plane_percent": [-2.92, -2.92], "strain_along_the_growth_percent": 2.86, "mean_bonds_A": {"Zr–O": 2.087, "Hf–O": 2.074}, "mean_B_O_B_angles_degrees": {"in the plane": 153.9, "across the plane": 167.8}, "electronic_permittivity_r2scan": 5.87, "share_of_exact_exchange": 0.17, "orbitals_of_the_edges_r2scan": {"valence": {"O 2p": 0.749, "Pb 6s": 0.238, "Pb 6p": 0.007}, "conduction": {"O 2s": 0.145, "O 2p": 0.035, "Zr 4d": 0.012, "Hf 5s": 0.007, "Hf 5d": 0.034, "Pb 6p": 0.761}}, "gap_eV": {"r²SCAN": 2.535, "HSE06": 3.081, "dielectric-dependent hybrid": 3.215, "that hybrid with spin–orbit coupling": 2.896}, "structure_before_relaxing_A": {"symbols": ["O", "O", "O", "O", "O", "O", "O", "O", "O", "O", "O", "O", "Zr", "Hf", "Hf", "Hf", "Pb", "Pb", "Pb", "Pb"], "cell": [[5.652, 0.0, 0.0], [0.0, 5.652, 0.0], [0.0, 0.0, 8.380697]], "positions": [[1.2717, 1.5543, -0.209531], [4.0977, 1.2717, 0.209531], [1.5543, 4.3803, -0.209531], [4.3803, 4.0977, 0.209531], [0.282581, 0.0, 2.095174], [2.543419, 2.826, 2.095174], [1.5543, 1.2717, 4.39988], [4.3803, 1.5543, 3.980817], [1.2717, 4.0977, 4.39988], [4.0977, 4.3803, 3.980817], [-0.282581, 0.0, 6.285523], [3.108581, 2.826, 6.285523], [0.0, 0.0, 0.0], [2.826, 2.826, 0.0], [0.0, 0.0, 4.190349], [2.826, 2.826, 4.190349], [2.826, 0.0, 2.095174], [0.0, 2.826, 2.095174], [2.826, 0.0, 6.285523], [0.0, 2.826, 6.285523]]}, "structure_after_relaxing_A": {"symbols": ["O", "O", "O", "O", "O", "O", "O", "O", "O", "O", "O", "O", "Zr", "Hf", "Hf", "Hf", "Pb", "Pb", "Pb", "Pb"], "cell": [[5.652, 0.0, 0.0], [0.0, 5.652, 0.0], [-0.038177, -0.045979, 8.468607]], "positions": [[1.048483, 1.703197, 8.462235], [3.913519, 1.097197, 0.164441], [1.700304, 4.508825, 8.304166], [4.56534, 3.902824, 0.006373], [0.153886, -0.171875, 2.128224], [2.656197, 2.968221, 2.116936], [1.707683, 1.077175, 4.238247], [4.521981, 1.69311, 4.0679], [1.091842, 3.912912, 4.400707], [3.90614, 4.528846, 4.23036], [5.459937, 0.125896, 6.340383], [2.957626, 2.6378, 6.351671], [-0.0, -0.0, -0.0], [2.826, 2.826, 0.0], [-0.019089, -0.022989, 4.234304], [2.806911, 2.803011, 4.234304], [2.765846, -0.062116, 2.145108], [0.04185, 2.866979, 2.101357], [2.847977, 0.016137, 6.3235], [-0.080027, 2.739042, 6.36725]]}}], "superlattice": {"thicknesses_A": {"KNbO₃": 22.0, "PbZr₀.₂₅Hf₀.₇₅O₃": 27.5}, "atoms_held": [1, 3, 6, 8, 11, 14, 17, 20, 23, 26, 29, 31, 34, 36, 39, 42, 45, 48, 51, 53, 56, 59, 63, 66, 70, 73, 76, 79, 82, 85, 89, 92, 95, 98, 102, 105, 108, 111, 115, 118], "structure_before_relaxing_A": {"symbols": ["O", "O", "O", "O", "O", "O", "O", "O", "O", "O", "O", "O", "O", "O", "O", "O", "O", "O", "O", "O", "O", "O", "O", "O", "O", "O", "O", "O", "O", "O", "O", "O", "O", "Nb", "Nb", "Nb", "Nb", "Nb", "Nb", "Nb", "Nb", "Nb", "Nb", "Nb", "K", "K", "K", "K", "K", "K", "K", "K", "K", "K", "K", "O", "O", "O", "O", "O", "O", "O", "O", "O", "O", "O", "O", "O", "O", "O", "O", "O", "O", "O", "O", "O", "O", "O", "O", "O", "O", "O", "O", "O", "O", "O", "O", "O", "O", "O", "O", "O", "O", "O", "Zr", "Zr", "Zr", "Hf", "Hf", "Hf", "Hf", "Hf", "Hf", "Hf", "Hf", "Hf", "Hf", "Pb", "Pb", "Pb", "Pb", "Pb", "Pb", "Pb", "Pb", "Pb", "Pb", "Pb", "Pb", "Pb"], "cell": [[5.652, 0.0, 0.0], [0.0, 5.652, 0.0], [-0.124075, -0.149432, 49.50169]], "positions": [[1.289034, 1.2635, 49.501471], [1.413109, 1.412932, 7.992041], [1.413109, 1.412932, 15.984302], [4.239109, 1.413068, 7.992481], [4.239109, 1.413068, 15.984742], [1.288816, 4.0895, 49.501471], [1.412891, 4.238932, 7.992041], [1.412891, 4.238932, 15.984302], [4.238891, 4.239068, 7.992481], [4.238891, 4.239068, 15.984742], [-0.000508, -0.000347, 1.998065], [-0.000508, -0.000347, 9.990326], [-0.000508, -0.000347, 17.982587], [2.826508, 2.825653, 1.998065], [2.826508, 2.825653, 9.990326], [2.826508, 2.825653, 17.982587], [1.413109, 1.412932, 3.99635], [1.413109, 1.412932, 11.988611], [1.413109, 1.412932, 19.980872], [4.239109, 1.413068, 3.99591], [4.239109, 1.413068, 11.988171], [4.239109, 1.413068, 19.980432], [1.412891, 4.238932, 3.99635], [1.412891, 4.238932, 11.988611], [1.412891, 4.238932, 19.980872], [4.238891, 4.239068, 3.99591], [4.238891, 4.239068, 11.988171], [4.238891, 4.239068, 19.980432], [0.000508, 0.000347, 5.994196], [0.000508, 0.000347, 13.986457], [2.825492, 2.826347, 5.994196], [2.825492, 2.826347, 13.986457], [2.825492, 2.826347, 21.978718], [-0.0, -0.0, 0.0], [-0.0, -0.0, 7.992261], [-0.0, -0.0, 15.984522], [2.826, 2.826, 7.992261], [2.826, 2.826, 15.984522], [-0.0, -0.0, 3.99613], [-0.0, -0.0, 11.988391], [-0.0, -0.0, 19.980652], [2.826, 2.826, 3.99613], [2.826, 2.826, 11.988391], [2.826, 2.826, 19.980652], [2.825328, -0.000307, 1.998065], [2.825328, -0.000307, 9.990326], [2.825328, -0.000307, 17.982587], [0.000672, 2.825693, 1.998065], [0.000672, 2.825693, 9.990326], [0.000672, 2.825693, 17.982587], [2.826672, 0.000307, 5.994196], [2.826672, 0.000307, 13.986457], [-0.000672, 2.826307, 5.994196], [-0.000672, 2.826307, 13.986457], [-0.000672, 2.826307, 21.978718], [1.077116, 1.737681, 24.089497], [1.038939, 1.691702, 32.558104], [1.000762, 1.645723, 41.026711], [3.903975, 1.085702, 24.26031], [3.865798, 1.039723, 32.728917], [3.827621, 0.993744, 41.197524], [3.913519, 1.097197, 0.164441], [1.728937, 4.543309, 23.931428], [1.69076, 4.49733, 32.400035], [1.652583, 4.451351, 40.868642], [4.555796, 3.891329, 24.102242], [4.517619, 3.84535, 32.570849], [4.479442, 3.799371, 41.039456], [4.56534, 3.902824, 0.006373], [0.144342, 5.46863, 26.224093], [0.106165, 5.422651, 34.6927], [0.067988, 5.376672, 43.161307], [2.646653, 2.956726, 26.212805], [2.608476, 2.910747, 34.681412], [2.570299, 2.864768, 43.150019], [1.698139, 1.06568, 28.334116], [1.659962, 1.019701, 36.802723], [1.621785, 0.973722, 45.27133], [4.512437, 1.681615, 28.163769], [4.47426, 1.635636, 36.632376], [4.436083, 1.589657, 45.100983], [1.082298, 3.901417, 28.496576], [1.044121, 3.855438, 36.965183], [1.005944, 3.809459, 45.43379], [3.896596, 4.517351, 28.326229], [3.858419, 4.471372, 36.794836], [3.820242, 4.425393, 45.263443], [5.48857, 0.16038, 21.967645], [5.450393, 0.114401, 30.436252], [5.412216, 0.068422, 38.904859], [5.374039, 0.022443, 47.373466], [2.948082, 2.626305, 30.44754], [2.909905, 2.580326, 38.916147], [2.871728, 2.534347, 47.384754], [-0.009544, -0.011495, 24.095869], [-0.047721, -0.057474, 32.564476], [-0.085898, -0.103453, 41.033083], [2.816456, 2.814505, 24.095869], [2.778279, 2.768526, 32.564476], [2.740102, 2.722547, 41.033083], [2.826, 2.826, -0.0], [-0.028633, -0.034484, 28.330173], [-0.06681, -0.080463, 36.79878], [-0.104987, -0.126442, 45.267387], [2.797367, 2.791516, 28.330173], [2.75919, 2.745537, 36.79878], [2.721013, 2.699558, 45.267387], [2.756302, -0.073611, 26.240977], [2.718125, 5.53241, 34.709584], [2.679948, 5.486431, 43.178191], [0.032306, 2.855484, 26.197226], [-0.005871, 2.809505, 34.665833], [-0.044048, 2.763526, 43.13444], [2.87661, 0.050621, 21.950762], [2.838433, 0.004642, 30.419369], [2.800256, -0.041337, 38.887976], [2.762079, -0.087316, 47.356583], [5.562429, 2.727547, 30.463119], [5.524252, 2.681568, 38.931726], [5.486075, 2.635589, 47.400333]]}, "structure_after_relaxing_A": {"symbols": ["O", "O", "O", "O", "O", "O", "O", "O", "O", "O", "O", "O", "O", "O", "O", "O", "O", "O", "O", "O", "O", "O", "O", "O", "O", "O", "O", "O", "O", "O", "O", "O", "O", "Nb", "Nb", "Nb", "Nb", "Nb", "Nb", "Nb", "Nb", "Nb", "Nb", "Nb", "K", "K", "K", "K", "K", "K", "K", "K", "K", "K", "K", "O", "O", "O", "O", "O", "O", "O", "O", "O", "O", "O", "O", "O", "O", "O", "O", "O", "O", "O", "O", "O", "O", "O", "O", "O", "O", "O", "O", "O", "O", "O", "O", "O", "O", "O", "O", "O", "O", "O", "Zr", "Zr", "Zr", "Hf", "Hf", "Hf", "Hf", "Hf", "Hf", "Hf", "Hf", "Hf", "Hf", "Pb", "Pb", "Pb", "Pb", "Pb", "Pb", "Pb", "Pb", "Pb", "Pb", "Pb", "Pb", "Pb"], "cell": [[5.652, 0.0, 0.0], [0.0, 5.652, 0.0], [-0.124075, -0.149432, 49.50169]], "positions": [[1.161569, 1.333584, 49.369681], [1.413109, 1.412932, 7.992041], [1.448697, 1.410659, 15.984004], [4.239109, 1.413068, 7.992481], [4.276679, 1.412281, 15.989021], [1.346486, 4.223182, 49.298734], [1.412891, 4.238932, 7.992041], [1.449529, 4.240892, 15.978774], [4.238891, 4.239068, 7.992481], [4.276927, 4.236601, 15.983802], [0.029465, -0.028812, 1.962322], [-0.000508, -0.000347, 9.990326], [0.005924, -0.01251, 17.982152], [2.807686, 2.833729, 2.032274], [2.826508, 2.825653, 9.990326], [2.814227, 2.831065, 17.97806], [1.41154, 1.373841, 3.994165], [1.413109, 1.412932, 11.988611], [1.386007, 1.404396, 19.984397], [4.250787, 1.378721, 3.978721], [4.239109, 1.413068, 11.988171], [4.206655, 1.411269, 19.938442], [1.405886, 4.210896, 4.011631], [1.412891, 4.238932, 11.988611], [1.374666, 4.227337, 20.002972], [4.241568, 4.216863, 3.995085], [4.238891, 4.239068, 11.988171], [4.190976, 4.248041, 19.975275], [-0.002821, -0.005018, 5.988745], [0.000508, 0.000347, 13.986457], [2.830385, 2.808776, 6.00424], [2.825492, 2.826347, 13.986457], [2.847263, 2.753403, 21.964783], [-0.001232, 0.014561, 0.015907], [0.0, 0.0, 7.992261], [-0.114121, -0.001855, 15.981803], [2.826, 2.826, 7.992261], [2.709446, 2.825795, 15.988282], [0.00354, 0.120197, 4.020329], [0.0, 0.0, 11.988391], [0.11882, 0.003424, 19.977728], [2.824885, 2.956877, 3.973894], [2.826, 2.826, 11.988391], [2.940763, 2.831141, 19.988097], [2.825859, 0.038682, 1.990564], [2.825328, -0.000307, 9.990326], [2.825628, 0.000126, 17.970565], [-0.004477, 2.853789, 1.98928], [0.000672, 2.825693, 9.990326], [-0.003207, 2.824749, 17.975177], [2.827659, 0.029268, 6.00575], [2.826672, 0.000307, 13.986457], [-0.00043, 2.854573, 6.006497], [-0.000672, 2.826307, 13.986457], [0.048195, 2.840247, 22.004396], [1.124863, 1.709467, 24.211602], [1.038939, 1.691702, 32.558104], [1.000435, 1.643952, 41.025887], [3.926221, 1.101134, 24.093865], [3.865798, 1.039723, 32.728917], [3.825032, 0.990859, 41.189341], [4.173062, 1.285305, -0.040007], [1.759258, 4.565694, 23.914424], [1.69076, 4.49733, 32.400035], [1.650156, 4.449211, 40.873786], [4.531731, 3.938955, 24.210559], [4.517619, 3.84535, 32.570849], [4.479067, 3.798173, 41.035746], [4.374999, 4.181398, -0.135291], [0.176302, 5.465054, 26.233666], [0.106165, 5.422651, 34.6927], [0.057199, 5.374223, 43.16719], [2.657356, 2.985535, 26.223134], [2.608476, 2.910747, 34.681412], [2.577638, 2.852992, 43.144444], [1.711275, 1.06399, 28.325489], [1.659962, 1.019701, 36.802723], [1.641368, 0.945637, 45.27055], [4.516195, 1.680895, 28.182631], [4.47426, 1.635636, 36.632376], [4.452058, 1.599298, 45.144304], [1.096232, 3.91095, 28.518474], [1.044121, 3.855438, 36.965183], [0.972422, 3.770488, 45.410472], [3.899853, 4.525769, 28.321774], [3.858419, 4.471372, 36.794836], [3.799759, 4.438236, 45.268323], [5.524918, 0.014042, 21.946974], [5.463548, 0.111456, 30.439395], [5.412216, 0.068422, 38.904859], [5.425633, -0.027867, 47.374644], [2.945559, 2.633019, 30.450827], [2.909905, 2.580326, 38.916147], [2.832956, 2.565554, 47.344877], [0.02524, -0.008865, 24.111518], [-0.047721, -0.057474, 32.564476], [-0.087564, -0.102959, 41.036612], [2.825565, 2.833383, 24.112691], [2.778279, 2.768526, 32.564476], [2.740076, 2.721306, 41.028451], [2.825257, 2.842002, -0.046608], [-0.02229, -0.031141, 28.337466], [-0.06681, -0.080463, 36.79878], [-0.104278, -0.131524, 45.288839], [2.804117, 2.793595, 28.337603], [2.75919, 2.745537, 36.79878], [2.717825, 2.696847, 45.259029], [2.761086, -0.077152, 26.260125], [2.718125, 5.53241, 34.709584], [2.678291, 5.48691, 43.171448], [0.040003, 2.863259, 26.187683], [-0.005871, 2.809505, 34.665833], [-0.046491, 2.768659, 43.135346], [2.962601, 0.062533, 22.100773], [2.836066, 0.001319, 30.421446], [2.800256, -0.041337, 38.887976], [2.759662, -0.084568, 47.363219], [5.568536, 2.732249, 30.46816], [5.524252, 2.681568, 38.931726], [5.491911, 2.649718, 47.378506]]}}, "run_times": ["r²SCAN relaxation of a strained layer in the DFT code, 4 runs (20 atoms): 16 to 111 s each on 16 vCPUs (AMD EPYC, Intel Xeon).", "r²SCAN bands and permittivity of a strained layer in the DFT code, 2 runs (20 atoms): 78 to 124 s each on 16 vCPUs (AMD EPYC, Intel Xeon).", "r²SCAN, HSE06, dielectric-dependent hybrid and spin–orbit levels of a strained layer in the DFT code, 2 runs (20 atoms): 92 to 338 s each on 16 vCPUs (AMD EPYC, Intel Xeon).", "r²SCAN relaxation of the superlattice (120 atoms): 507 s on 16 vCPUs (Intel Xeon)."]}